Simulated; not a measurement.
{"formula": "K2Zn(CN)4", "space_group": "Fd-3m", "property": "relaxed structure and ground state", "method": {"name": "r²SCAN", "program": "dft", "in_general": "The crystal is relaxed with density functional theory in a plane-wave PAW code, using r²SCAN, a meta-GGA functional, with spin. DFT starts from a learned potential's guess (PET-MAD or PET-OMat) where that lies near the starting structure, and from the starting structure too where the guess goes far. A few collinear magnetic orders are tried wherever a moment survives, and the relaxation keeps the starting symmetry unless such an order lowers it. All this is at 0 K, for perfectly ordered crystals, without zero-point energy, spin–orbit coupling, a Hubbard U or long-range dispersion forces."}, "values": {"volume_Å3_per_atom": 22.23, "density_g_per_cm3": 1.68, "formation_energy_eV_per_atom": -0.205, "cohesive_energy_eV_per_atom": 5.0, "band_gap_eV": 6.56, "least_direct_gap_eV": 6.63, "magnetic_order": "none"}, "structure": {"origin_choice": 2, "cell": {"a": 12.507}, "sites": [["K", "16c", 0, 0, 0], ["Zn", "8b", 0.375, 0.375, 0.375], ["C", "32e", 0.2829, 0.2829, 0.2829], ["N", "32e", 0.2293, 0.2293, 0.2293]], "relaxed_in": "r²SCAN", "starting_structure": "a calculated one from the Materials Project", "before_relaxation": {"space_group": "Fd-3m", "origin_choice": 2, "cell": {"a": 12.698}, "sites": [["K", "16c", 0, 0, 0], ["Zn", "8b", 0.375, 0.375, 0.375], ["C", "32e", 0.2835, 0.2835, 0.2835], ["N", "32e", 0.2301, 0.2301, 0.2301]]}}, "notes_on_the_results": {"notes": ["Relaxed K₂Zn(CN)₄: space group Fd-3m, 22 atoms in the primitive cell, 22.23 Å³ per atom, 1.68 g/cm³", "Neighbours: K has 6 N at 2.89 Å [KN₆ octahedron, angles 79 to 101°]. Zn has 4 C at 2.00 Å [ZnC₄ tetrahedron]. C has 1 N at 1.16 Å and 1 Zn at 2.00 Å (N–C–Zn 180°). N has 1 C at 1.16 Å and 3 K at 2.89 Å.", "Formation energy: −0.205 eV per atom, from bcc K (space group Im-3m), hcp Zn (space group P6_3/mmc), graphite (space group P6_3/mmc) and N₂ molecules.", "Magnetism: no moments survive from a start with parallel spins.", "Band gap (r²SCAN): 6.56 eV, indirect, from X to Γ. The least direct gap is 6.63 eV, at X."]}, "run_times": {"this_calculation": ["The learned potential PET-MAD, first guess at the structure, which DFT may not use (22 atoms): 9 s on 4 vCPUs (AMD EPYC).", "r²SCAN single point, 2 runs (22 atoms): 9 s (5×5×5 k-mesh) and 19 s (3×3×3 k-mesh, spin-polarised) on 4 vCPUs.", "r²SCAN relaxation (22 atoms, 3×3×3 k-mesh, 5 steps): 10 s on 4 vCPUs (AMD EPYC).", "r²SCAN single point with band energies (22 atoms, 3×3×3 k-mesh, bands at 22 k-points): 5 s on 16 vCPUs (Intel Xeon).", "r²SCAN single point with band energies, 2 runs (22 atoms, 3×3×3 k-mesh): 11 s (bands at 11 k-points) and 25 s (bands at 18 k-points) on 4 vCPUs.", "Together these used 6.9 vCPU-minutes."]}}